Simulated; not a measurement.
{"formula": "Ba3CeRu2O9", "space_group": "P6_3/mmc", "property": "effective masses", "method": {"name": "r²SCAN without spin–orbit coupling or phonons, as the bare bands' conductivity masses, averaged over each edge's carriers at 300 K", "program": "The DFT code and BoltzTraP2 26.3.1"}, "notes": ["A carrier's mass is the harmonic mean over directions.", "The distance to the next band is the least at one k-point, among the states within 0.1 eV of the edge.", "The masses are averaged over magnetic domains.", "The moments are held in their order, which a real crystal may have lost at 300 K. Another order, even of nearly the same energy, can halve or double a heavy mass.", "Values are capped at 50 mₑ. A heavier mass is only rough, and the interpolation's noise can make it far too light.", "The remaining notes are on the crystal's structure and ground state.", "r²SCAN can choose the wrong magnetic order, or give one to a crystal that really has none."], "caution": "Some of these results are doubtful; see the notes after them.", "values": {"electron_mass_mₑ": 7.8, "electron_masses_by_direction_mₑ": {"in the ab plane": 5.2, "along c": "over 50"}, "electron_density_of_states_mass_mₑ": 8.0, "effective_density_of_conduction_states_at_300_K_per_cm3": 5.7e+20, "distance_to_the_next_conduction_band_of_its_spin_eV": 0.0, "hole_mass_mₑ": 6.3, "hole_masses_by_direction_mₑ": {"in the ab plane": 4.2, "along c": "over 50"}, "hole_density_of_states_mass_mₑ": 8.1, "effective_density_of_valence_states_at_300_K_per_cm3": 5.8e+20, "distance_to_the_next_valence_band_of_its_spin_eV": 0.0}, "structure": {"cell": {"a": 5.907, "c": 14.654}, "sites": [["Ba", "2b", 0, 0, 0.25], ["Ba", "4f", "1/3", "2/3", 0.1002], ["Ce", "2a", 0, 0, 0], ["Ru", "4f", "1/3", "2/3", 0.6658], ["O", "6h", 0.5096, 0.0192, 0.25], ["O", "12k", 0.1756, 0.3512, 0.5886]], "relaxed_in": "r²SCAN", "starting_structure": "a measured one from the Crystallography Open Database"}, "ground_state": {"method": "r²SCAN", "program": "dft", "energy_above_hull_meV_per_atom": 0, "magnetic_order": "antiferromagnetic"}, "notes_on_the_results": {"notes": ["Electrons: 5.23 mₑ in the ab plane and 440 along c, with a harmonic mean of 7.79. Their density-of-states mass, with all bands and valleys, is 8.04 mₑ. At the edge's own wavevector, the next band of its spin lies 0.14 eV higher. Among the states within 0.1 eV of the edge, that vertical distance falls to zero.", "Holes: 4.21 mₑ in the ab plane and 410 along c, with a harmonic mean of 6.28. Their density-of-states mass, with all bands and valleys, is 8.12 mₑ. At the edge's own wavevector, the next band of its spin lies 0.02 eV lower. Among the states within 0.1 eV of the edge, that vertical distance falls to zero.", "The gap of these bands, 0.21 eV, is well under HSE06's, 1.56, but HSE06 can overstate the gaps of such compounds, so either may be the nearer.", "The real crystal may be a metal, without these band edges.", "The conduction band may be cerium's 4f, which r²SCAN misplaces.", "The magnetic cell is twice as large as the crystal's primitive cell. That folds the bands, so the next band can be the same one, brought from another wavevector.", "The remaining notes are on the crystal's structure and ground state.", "A distortion to a lower symmetry shifts atoms by up to 0.05 Å, which is averaged out in the structure that is given.", "Without a U, the gap in r²SCAN of a compound with moments on an open d shell can be several times too narrow.", "The ground state leaves out spin–orbit coupling, which is strong on Ru, and can change or remove the moments, and with them the order and any gap."], "on_the_method": {"known_error": "We have no test on magnets or on bands as narrow as its electrons' and holes', whose masses depend strongly on the functional, and whose real carriers often hop as small polarons."}}, "run_times": {"this_property": ["r²SCAN single point with band energies, 8 runs (60 atoms, 48 k-points, spin-polarised): from 5.1 min (bands at 2 k-points) to 17 min (bands at 165 k-points) on 16 vCPUs (AMD EPYC), summing to 92 min.", "BoltzTraP2, band interpolation and Boltzmann transport (60 atoms, 28 bands, 309 irreducible k-points): 4 s on 4 vCPUs (Intel Xeon).", "Together these used 25 vCPU-hours."]}}